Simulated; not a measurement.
{"formula": "TlCeSiS4", "space_group": "P-1", "property": "relaxed structure and formation energy", "method": {"name": "r²SCAN+rVV10", "program": "our DFT code", "known_error": "On compounds with a large volume per atom in our tests, it missed measured formation enthalpies by 0.06 eV per atom and volumes by 1.7% on average. Its competing phases and elements may have used any of our builds. Put on one zero, their energies agreed within 0.13 meV per atom in nine of ten, but about one magnetic run in fifty ended in another state."}, "notes": ["A learned potential took the relaxation's first steps, and DFT finished it. No distortion of lower symmetry was looked for, except any that an order of spins or orbitals brings, so the crystal may be unstable against one.", "The values with spin–orbit coupling rest on a further run, with no atom moved and the spins started along c. All the others leave it out. In our tests on six compounds, our DFT code and VASP differed by 0.01 eV per atom on average in the coupling's effect on the formation energy.", "The hull is built from a list of measured and predicted phases of these elements, in the same method. Most of those were relaxed by a learned potential and then loosely by DFT, which in a few left the potential's cell as it was.", "Without spin–orbit coupling, which lowers free atoms of Tl, Pb, Bi and Po, the cohesive energy is too high.", "A label such as S1 counts that element's sites, in the structure's order.", "r²SCAN leaves the 4f electron of trivalent Ce at the Fermi level, which can make an insulator a metal. A partly filled 4f shell has several states in r²SCAN, and a calculation can end in one that is up to 0.1 eV per atom above the lowest.", "Its gap is called direct or indirect in the zone of the magnetic cell, which is twice as large as the crystal's primitive cell and folds its bands.", "r²SCAN+rVV10 can choose the wrong magnetic order, or give one to a crystal that really has none.", "The moment on Ce is the spin alone, without the orbital moment, which opposes the spin and is usually larger."], "caution": "Some of these results are doubtful; see the notes after them.", "values": {"formation_energy_eV_per_atom": -1.369, "energy_above_hull_meV_per_atom": 0, "cohesive_energy_eV_per_atom": 4.77, "band_gap_eV": 0.98, "gap_is_direct": false, "least_direct_gap_eV": 0.99, "density_g_per_cm3": 4.75, "volume_Å3_per_atom": 25.03, "magnetic_order": "antiferromagnetic", "kind_of_order_is_decided_in_this_method": true, "net_moment_μB_per_formula_unit": 0.0, "formation_energy_with_spin_orbit_eV_per_atom": -1.343, "band_gap_with_spin_orbit_eV": 0.91, "dimensions_of_bonding": 3, "is_polar": false, "nearest_neighbours_Å": {"Si–S": 2.1, "Ce–S": 2.85, "Tl–S": 3.26}, "neighbours": {"Tl": "8 S at 3.26 to 3.45 Å", "Ce": "8 S (7 at 2.85 to 3.20 and 1 at 3.66 Å) and 2 Si at 3.44 and 3.46 Å [1 more S at 3.93 Å]", "Si": "4 S (1 at 2.10, 2 at 2.12 and 1 at 2.14 Å) [SiS₄ tetrahedron, angles 103 to 113°]", "S1": "1 Si at 2.10 Å, 1 Ce at 2.85 Å and 3 Tl (1 at 3.31, 1 at 3.39 and 1 at 3.45 Å)", "S2": "1 Si at 2.14 Å, 3 Ce (1 at 2.88, 1 at 3.20 and 1 at 3.66 Å) and 1 Tl at 3.26 Å", "S3 and S4": "1 Si at 2.12 Å, 2 Ce at 2.93 to 2.96 Å and 2 Tl at 3.26 to 3.36 Å"}, "shortest_distances_of_other_pairs_Å": {"Tl–Si": 3.76}, "lowest_mixture_of_other_formulas": [{"formula": "Ce2SiS5", "space_group": "P2_1/c", "share_of_atoms": 0.571, "formation_energy_eV_per_atom": -1.841, "structure_is_from": "the Materials Project"}, {"formula": "Tl2SiS3", "space_group": "P-1", "share_of_atoms": 0.429, "formation_energy_eV_per_atom": -0.691, "structure_is_from": "the Materials Project"}], "energy_above_that_mixture_meV_per_atom": -21}, "structure": {"cell": {"a": 6.53, "b": 6.55, "c": 8.622, "alpha": 89.54, "beta": 72.02, "gamma": 87.76}, "sites": [["Tl", "2i", 0.2323, 0.2487, 0.0673], ["Ce", "2i", 0.2636, 0.2672, 0.5532], ["Si", "2i", 0.29, 0.7485, 0.3115], ["S", "2i", 0.0954, 0.7584, 0.1579], ["S", "2i", 0.105, 0.7365, 0.5636], ["S", "2i", 0.491, 0.5078, 0.7344], ["S", "2i", 0.4953, 0.999, 0.2787]], "relaxed_in": "r²SCAN+rVV10", "before_relaxation": {"source": "a calculated one from the Alexandria database", "space_group": "P2_1/m", "cell": {"a": 6.595, "b": 6.581, "c": 8.839, "beta": 106.96}, "sites": [["Tl", "2e", 0.2376, 0.25, 0.4306], ["Ce", "2e", 0.2643, 0.25, 0.9464], ["Si", "2e", 0.7165, 0.25, 0.8198], ["S", "2e", 0.8985, 0.25, 0.064], ["S", "2e", 0.9106, 0.25, 0.6673], ["S", "4f", 0.495, 0.0029, 0.2184]]}}, "notes_on_the_results": {"notes": ["The crystal's relaxation began in space group P2_1/m with 14 atoms in the primitive cell, and didn't keep that symmetry.", "Through its 8 S, Tl shares faces with 2 Ce, edges with 4 Tl, 2 Ce and 3 Si, and corners with 2 Tl, 4 Ce and 2 Si. Through its 8 S, Ce shares faces with 2 Tl, edges with 2 Tl, 4 Ce and 4 Si, and corners with 4 Tl and 2 Ce. Through its 4 S, Si shares edges with 3 Tl and 4 Ce, and corners with 2 Tl.", "The formation energy is relative to hcp Tl, fcc Ce, diamond Si and orthorhombic S₈.", "Another structure of this formula, one from Alexandria in space group P2_1/m, lies 1 meV per atom above the crystal, which counts as a tie, and has nearly the same volume.", "Beside the open 4f shell of trivalent Ce, the gap in r²SCAN+rVV10 usually opens at the 4f levels, and one of this size was typically a third of HSE06's in our tests."]}, "run_times": {"relaxation_and_ground_state": ["The learned potential PET-MAD, first guess at the structure, which DFT may not use (14 atoms): 24 s on 4 vCPUs (Intel Xeon).", "Our DFT code, r²SCAN+rVV10 single point (14 atoms, 24 k-points, spin-polarised): 2.5 min on 4 vCPUs (Intel Xeon).", "Our DFT code, r²SCAN+rVV10 single point, 13 runs (spin-polarised): from 23 s (14 atoms, 72 k-points, light settings) to 2.4 min (28 atoms, 30 k-points, light settings) on 16 vCPUs, summing to 12 min.", "Our DFT code, r²SCAN+rVV10 relaxation, 3 runs (14 atoms, spin-polarised): from 67 s (120 k-points, 2 steps) to 5.1 min (60 k-points, 12 steps) on 16 vCPUs, summing to 7.3 min.", "Our DFT code, r²SCAN+rVV10 single point (14 atoms, 60 k-points, light settings): 35 s on 4 vCPUs (Intel Xeon).", "Our DFT code, r²SCAN+rVV10 single point, 2 runs (28 atoms, 36 k-points, spin-polarised, light settings): 28 to 42 s each on 16 vCPUs.", "Our DFT code, r²SCAN+rVV10 relaxation (28 atoms, 60 k-points, spin-polarised, 8 steps): 85 s on 16 vCPUs (AMD EPYC).", "Our DFT code, r²SCAN+rVV10 single point with band energies, 3 runs (28 atoms, spin-polarised): from 22 s (18 k-points, bands at 13 k-points) to 3.1 min (60 k-points, bands at 140 k-points) on 16 vCPUs, summing to 4.5 min.", "Our DFT code, r²SCAN+rVV10+SOC single point with band energies (28 atoms, 18 k-points, bands at 13 k-points): 73 s on 16 vCPUs (AMD EPYC).", "Together these used 7.6 vCPU-hours."]}}